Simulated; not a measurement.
{"step": "MoF5* → MoF4* + F*", "covered_by": "Mo*, 24 in the cell, or 19.4 a nm²", "face": "tetragonal MoSi₂(112)", "about": "Part of a network of reactions for the thermal atomic layer deposition of MoSi2 on itself. The slab was cut from the crystal at rev-vdW-DF2's lattice (a = 3.215, c = 7.867 Å), and is 8.3 Å thick, with its lowest 57% of atoms held and Si outermost. In rev-vdW-DF2 it had the lowest surface energy of 19 endings of 9 low-index faces that aren't polar, each in its smallest cell, at chemical potentials midway between those of the film's equilibria with its two neighbouring solids. In rev-vdW-DF2's tests of this slab with Cl, CO and an adatom, a finer k-mesh than the energies' moved an energy of adsorption by up to 0.02 eV (1.8%), a wider cell (where the site was the same) by 0.03 eV (2.3%), and more held layers by 0.09 eV (7.4%), where the percentages are of those energies' mean size. Its outer atoms shift off their symmetric places, in patterns that lie within 0.02 eV a cell of one another. The film is taken to be this form of the crystal, though it may grow in another, or be amorphous.", "method": "Plane-wave PAW DFT in our DFT code. rev-vdW-DF2 made the structures and vibrations, from starts that learned potentials proposed, and r²SCAN+rVV10, optB88-vdW and RPBE are single points on those structures. optB88-vdW is close kin to rev-vdW-DF2, so their agreement shows little. RPBE has no dispersion, so it binds large fragments too weakly, to the slab and to each other. A star marks what is adsorbed. Energies are electronic, with no zero-point energy unless they say so. PET-MAD ran with D3 dispersion. The slab is Mo24Si60, with its lowest 48 atoms held, in a cell of 1.24 nm² by 27.5 Å, with a dipole correction. Its k-mesh is 2×2 shifted for structures and 3×3 for energies, which are extrapolated from a Gaussian smearing of 0.2 eV. Each energy had a search for lower electronic states. rev-vdW-DF2's also tested for a magnet, and the other methods have spin only where it found one. In a bond or a structure the slab's atoms are marked (s) and the layer's (l), and z is from the slab's highest atom under the layer alone. Atoms count as bonded within 1.22 times the sum of their covalent radii plus 0.1 Å, and hollows of different stacking aren't told apart. Wavenumbers are with the slab held still, so by the reduced mass the stretch of a bond to one of its atoms is too low, by up to about half where that atom is much the lighter. The layer is held still too, so the stretch of a heavy atom's bond to one of its light atoms can be several times too low. The layer serves as the surface. Its atoms stay near their places in the lowest arrangement found in which all touch the slab, and none of the slab's moves by over about 1.8 Å. Each energy is taken against that layer alone. Whatever the equation names is added to the whole layer. Whether such a layer would form, or last at a process's temperature, isn't tested here. Each reactant and product is at its lowest found, in a cell of its own with the whole layer.", "the_layer_alone_in_rev-vdW-DF2": {"copies_by_their_bonds": {"Mo to 1 Si": 9, "Mo to 2 Mo and 5 Si": 6, "Mo to 1 Mo and 2 Si": 3, "Mo to 1 Mo and 3 Si": 3, "Mo to 2 Si": 3}, "contacts_of_bonding_length_between_copies": {"Mo–Mo": 73}}, "search": "The learned potential PET-MAD began 18 scans and 40 guesses with the bonds half made, and refined the lowest. DFT tried 2 of its lowest paths, and a lower one may exist. Moves between sites are taken to be faster than the step.", "known_errors": ["Against 15 barriers of small molecules on Ru, Rh, Ir and NiAl, derived from measurements (three are those of functionals that match molecular beams, one of them RPBE), the mean absolute error was 0.41 eV (46% of the mean size) in rev-vdW-DF2, 0.50 (55%) in r²SCAN+rVV10, 0.35 (39%) in optB88-vdW and 0.16 (18%) in RPBE. On average rev-vdW-DF2 put the 7 from the gas 0.56 eV (77%) too low, the 5 splittings on the surface 0.29 eV (31%) too low and the 3 recombinations 0.28 eV (22%) too high. In rev-vdW-DF2, 29 differences between them of over 0.2 eV (0.87 on average) were 58% off, and 86% had the right sign. So rev-vdW-DF2 missed our pass mark (0.2 eV and 25%, with differences under 50% off and 85% right in sign). RPBE met it. Trends between faces are barely tested. No measured case had a halogen, a precursor or a large ligand, or was on Mo or a silicide.", "In all 26 whole reactions that were checked against tabulated enthalpies (of metal halides, carbonyls and RuO₄), all four methods put the way from the gaseous precursor to the film too far uphill, by a mean 1.6 to 1.9 eV a molecule (47% to 57% of the mean size). Their spread doesn't show this error, and how it's shared among the steps is unknown.", "That check is of clean faces. Among spectators only two values were checked, water's binding among O on Ru and CO's barrier to burning among O on Rh (with 0.44 of a layer, against the measured 0.5), and the mean absolute error was 0.18 eV (20% of the mean size) in rev-vdW-DF2, 0.33 (37%) in r²SCAN+rVV10, 0.18 (21%) in optB88-vdW and 0.27 (30%) in RPBE. These are too few for a pass.", "A lower arrangement may exist. A fragment that is no step's reactant has seldom had such a start.", "Of 161 random states and tops on covered faces, a search twice as long from another seed found one lower by over 0.1 eV for 29 (18%), by 1.12 eV at most, and only a higher one for 25. It found one for 1 of the 2 that had none.", "In 14 random cases with no spin in the narrower cells, VASP's r²SCAN+rVV10 gave the saddles' heights over their two ends within 0.008 eV of this program's on average (1.0% of their mean size), and 0.04 eV at worst."], "outcome": "On the lowest proposed path DFT found no saddle, and its start relaxed straight to the products. The top is no stationary point: DFT relaxed it with its reacting coordinates held where PET-MAD's path was highest, and with springs on any other bond within the adsorbate that was about to part.", "top_above_the_reactants_eV": {"covered": {"r²SCAN+rVV10": 0.43, "optB88-vdW": 0.53, "RPBE": 0.7}, "clean": {"rev-vdW-DF2": 0.16, "r²SCAN+rVV10": 0.27, "optB88-vdW": 0.16, "RPBE": 0.19}}, "top_above_the_free_molecule_eV": {"covered": {"r²SCAN+rVV10": -6.28, "optB88-vdW": -5.65, "RPBE": -3.94, "signs": "agree"}, "clean": {"rev-vdW-DF2": -2.59, "r²SCAN+rVV10": -3.14, "optB88-vdW": -2.71, "RPBE": -1.54}}, "rates": {"about": "By transition-state theory, at kT/h over the highest in free energy of the top and the two sides, with no tunnelling, diffusion or count of equivalent paths. Where two fragments meet, a constant is per site, and is to be multiplied by both coverages. The adsorbate's atoms vibrate harmonically on a rigid slab, with imaginary modes and those under 50 cm⁻¹ raised to that, which understates the entropy of what is loosely bound. They leave out the layer's own vibrations and the entropy of its arrangements. The products apart have no energy here, so no rise to them is counted.", "°C": [200, 300, 400], "forward": {"rev-vdW-DF2_zero_point_change_to_the_top_eV": -0.05, "rev-vdW-DF2_prefactor_over_the_top_at_300_°C_per_s": "1.3e+13", "log10_rate_constant_per_s": {"rev-vdW-DF2": [8.4, 9.3, 9.9], "r²SCAN+rVV10": [9.1, 9.8, 10.4], "optB88-vdW": [8.0, 9.0, 9.6], "RPBE": [6.1, 7.4, 8.3], "range": [3.0, 2.4, 2.1], "range_without_RPBE": [1.1, 0.8, 0.8]}}, "from_the_gas": {"about": "Of an ideal gas that is trapped at every collision, and then either leaves or takes this step, on 15 sites a nm².", "collisions_per_site_and_s_at_10_Pa": [5800.0, 5300.0, 4900.0], "log10_chance_per_collision": {"rev-vdW-DF2": [0.0, 0.0, 0.0], "r²SCAN+rVV10": [0.0, 0.0, 0.0], "optB88-vdW": [0.0, 0.0, 0.0], "RPBE": [0.0, 0.0, 0.0], "range": [0.0, 0.0, 0.0], "range_without_RPBE": [0.0, 0.0, 0.0]}}}, "in_rev-vdW-DF2": {"apart": {"MoF5*": "Mo to 5 Mo; F to 1 Mo (×4)"}, "along_the_path": {"top": {"eV_against_the_top_on_the_structures_mesh": 0.0, "parting_Mo1–F5_Å": 2.5, "bonded": "Mo to 4 Mo; F to 1 Mo (×3); F to 2 Mo (×2)"}, "after": {"eV_against_the_top_on_the_structures_mesh": -0.69, "parting_Mo1–F5_Å": 3.32, "bonded": "Mo to 5 Mo; F to 1 Mo (×4); F to 2 Mo"}}, "at_the_top": {"bonds_to_the_slab_Å": {"Mo1–Mo(l)": [2.52, 2.66, 2.7, 3.08], "F2–Mo(l)": [2.1], "F3–Mo(l)": [2.11, 2.47], "F4–Mo(l)": [2.02], "F5–Mo(l)": [2.13, 2.17], "F6–Mo(l)": [2.1]}, "own_bonds_Å": {"Mo1–F2": 2.19, "Mo1–F3": 2.24, "Mo1–F4": 2.17, "Mo1–F5": 2.5, "Mo1–F6": 2.1}, "bader_charge_e": -2.23, "bader_charges_e": {"Mo1": 1.22, "F2": -0.71, "F3": -0.71, "F4": -0.68, "F5": -0.69, "F6": -0.66}, "work_function_eV": {"the_layer_alone": 4.26, "with_it": 4.7}, "wavenumbers_cm-1": "96i 80 105 117 129 157 194 205 220 235 246 256 292 329 369 381 426 436", "structure_Å": "Mo1 0.00 0.00 3.92; F2 -2.11 0.33 4.39; F3 1.94 -1.11 4.10; F4 -0.62 -1.94 4.67; F5 -0.64 2.42 3.93; F6 1.55 1.30 4.49; Mo(l) 2.14 0.79 2.54; Mo(l) -0.54 1.50 1.97; Mo(l) 0.18 -1.00 1.42; Mo(l) -0.86 -2.75 2.84; Mo(l) -3.51 0.33 2.83; Mo(l) 2.68 -1.81 2.26; Mo(l) -1.20 3.91 2.52"}}, "notes": ["Past the top further bonds part, to give MoF3* + 2 F*, so the path doesn't end at the equation's products."], "doubts": ["Some of these results are doubtful; see the notes after them."], "notes_on_the_results": {"doubts": ["MoF5* moves distant atoms of the slab or the layer by up to 1.34 Å, so its energy may include a change of the face itself.", "In rev-vdW-DF2 1 of 5 starts of MoF5* didn't stay as they were. The lowest of those became MoF3* + 2 F*, 0.21 eV below the given state, which may be short-lived.", "On PET-MAD 56 of 112 starts of MoF5* broke up, so it may split as it lands. Its state is only the lowest that stayed whole.", "The top moves distant atoms of the slab or the layer by up to 1.02 Å, so its energy may include a change of the face itself."]}, "run_times": ["a search for a fragment's layers with the learned potential PET-MAD (112 atoms): 2,851 s on 16 vCPUs (AMD EPYC).", "anneals by molecular dynamics, and relaxations with a learned potential, and not DFT (108 atoms): 99 s on one shared H100.", "relaxations with a learned potential, and not DFT (108 atoms): 1 s on one shared H100.", "rev-vdW-DF2 relaxation of a slab in our DFT code, 5 runs (108 atoms): 120 to 332 s each on 16 vCPUs (AMD EPYC).", "rev-vdW-DF2 single point on a slab in our DFT code, with a search for lower electronic states, 3 runs (108 atoms): 69 to 436 s each on 16 vCPUs (AMD EPYC, Intel Xeon).", "a search for a fragment's poses with the learned potential PET-MAD (114 atoms): 2,242 s on 16 vCPUs (AMD EPYC).", "a search for a step's saddles with the learned potential PET-MAD (114 atoms): 1,853 s on 16 vCPUs (Intel Xeon).", "rev-vdW-DF2 search for a saddle and its ends in our DFT code, with the learned potential PET-MAD choosing the steps (114 atoms): 5,475 s on 16 vCPUs (AMD EPYC).", "r²SCAN+rVV10 single point on a slab in our DFT code, with a search for lower electronic states, 2 runs (108 to 114 atoms): 215 to 256 s each on 16 vCPUs (AMD EPYC).", "optB88-vdW single point on a slab in our DFT code, with a search for lower electronic states, 2 runs (108 to 114 atoms): 51 to 135 s each on 16 vCPUs (AMD EPYC, Intel Xeon).", "RPBE single point on a slab in our DFT code, with a search for lower electronic states, 2 runs (108 to 114 atoms): 41 to 173 s each on 16 vCPUs (AMD EPYC, Intel Xeon).", "rev-vdW-DF2 single point on a slab in our DFT code, with a search for lower electronic states (114 atoms): 194 s on 32 vCPUs (AMD EPYC).", "rev-vdW-DF2 force constants of an adsorbate by finite differences in our DFT code (114 atoms): 1,212 s on 16 vCPUs (AMD EPYC)."]}